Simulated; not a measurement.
{"property": "binding energies and charge levels of a defect pair", "host": "crystalline InGaZnO₄, with Ga and Zn ordered in rows", "formula": "InGaZnO4", "space_group": "P2/m", "defect": "Hf on a site of In next to a vacancy of Zn", "symbol": "Hf_In–v_Zn", "method": "The defects' values and the gaps are calculated by DFT, and not measured. The main ones are the hybrid HSE06's, with PBE0's and r²SCAN's beside them where those were obtained. The program is the DFT code, a plane-wave PAW code, at 420 eV, with one mean-value k-point in each supercell. In every functional the cell is held at r²SCAN's lattice, and the host's sites and the distances between them are r²SCAN's. At each charge r²SCAN relaxed many starts in the small cell (sites, bonds made or broken, spins and random moves), and the best of those in the main cell. HSE06 then relaxed the best few at the charges that might be stable, with further starts where a carrier might settle on one atom. PBE0, whose gap is wider, relaxed HSE06's lowest states again. Charged cells have Kumagai and Oba's correction (Phys. Rev. B 89, 195205), by our own code, with the static permittivity. Band edges are the perfect crystal's in the same functional, a hybrid's from a coarse mesh plus r²SCAN's change to a fine one, and they aren't shifted to the measured gap. As a check of the size, r²SCAN's lowest structures were relaxed again in the large cell. There is no spin–orbit coupling, dispersion term or vibrational energy. Each run's spin is collinear and fixed. Open shells with no net spin were tried only on dangling bonds in a covalent crystal, or where some moments had turned over by themselves. Holes on separate anions were mostly tried only with parallel spins, so their net spin is undecided.", "known_error": "Against 60 measured levels of pairs, most of them in Si and none a deep one in an oxide, this method's HSE06 missed by 0.09 eV on average and by at most 0.42, so close levels or spins may be in the wrong order, and 14 of the 60 came out metastable or at or beyond a band's edge. Against 18 measured binding energies HSE06 missed by 0.21 eV on average and by at most 0.74, nearly always binding too strongly. Other functionals' values weren't checked against measurements. Levels in wide-gap oxides and nitrides are probably less sure, since they move with the share of exact exchange. The large cell moved about 95% of r²SCAN's levels and bindings by 0.09 eV or less, though it tends to move a layered host's further. Searching 61 defects again, with three times the random moves, found a lower state in HSE06 for 5 of them, by 0.2 to 0.5 eV, and at 7 of 183 stable charges.", "definitions": "The two parts are nearest neighbours of their kinds of site, and an interstitial lies beside its partner or on an atom beside it. A binding energy is the separate parts' energy less the pair's, so it's positive where they attract. At a fixed charge the parts share it in the cheapest way that their counted states allow, which may leave a hole (h⁺) or an electron (e⁻) to the crystal. At a given Fermi level each has its own stable charge, and electrons come and go at that level. A neutral defect is the lowest of its neutral state and its charged ones with their carriers given to the crystal, at the band's edge or self-trapped. Each charge has the lowest sites, shape and spin that were found for it, so a level may join states on unlike sites. Levels are thermodynamic. Stable charges, structures and unlabelled values are HSE06's. A level at or just beyond an edge is of a localised state, and may lie inside the real gap, above all where HSE06's is too narrow. Another functional's values are for the same charges, from its own valence band, and may lie outside its own gap. They're left out where no such state was obtained in it, or its lowest isn't counted. A state isn't counted if a carrier has over 30% of its weight spread on the far half of the atoms, so shallow, hydrogen-like levels are missing, and such a donor or acceptor shows as charged across the gap. Nor is one in which the host breaks down at an extreme charge, by joining its anions with more holes than the parts bring or by further atoms leaving their sites, though most that have a milder charge's shape do count, as do most pairs with v_O at +2. Such states weren't searched in full. A state's energy is its cell's less the perfect cell's, with its electrons exchanged at the valence band's top and no reservoir for its atoms. Its nearest atoms are in Å from its middle. An atom's moment is the spin in its share of the cell, which can be a neighbour's dangling bond's. A small v is a vacancy.", "notes_with_values_in_HSE06_unless_they_name_another_method": ["Some of these results are doubtful; see the notes after them."], "band_gap_eV": {"HSE06": 2.98, "PBE0": 3.68, "r2SCAN": 1.78}, "binding_energies": {"at_fixed_charge": [{"reaction": "Hf_In(+1) + v_Zn(+1) → Hf_In–v_Zn(+2)", "binding_eV": {"HSE06": -0.64}}, {"reaction": "Hf_In(+1) + v_Zn(0) → Hf_In–v_Zn(+1)", "binding_eV": {"HSE06": 0.32, "PBE0": 0.32}}, {"reaction": "Hf_In(+1) + v_Zn(-2) → Hf_In–v_Zn(-1)", "binding_eV": {"HSE06": 0.92, "PBE0": 0.92, "r2SCAN": 0.92, "r2SCAN_in_the_large_cell": 0.92}}], "by_fermi_level_in_HSE06": [{"fermi_level": "the valence band's top", "reaction": "Hf_In(+1) + v_Zn(+1) → Hf_In–v_Zn(+2)", "binding_eV": {"HSE06": -0.64}}, {"fermi_level": "mid-gap", "reaction": "Hf_In(+1) + v_Zn(-2) → Hf_In–v_Zn(-1)", "binding_eV": {"HSE06": 0.92}}, {"fermi_level": "the conduction band's bottom", "reaction": "Hf_In(+1) + v_Zn(-2) → Hf_In–v_Zn(-1)", "binding_eV": {"HSE06": 0.92}}], "between_neutral_defects_in_HSE06": {"binding_eV": {"HSE06": 2.44}, "with_their_carriers_in_the_crystal": ["Hf_In(+1)"]}}, "stable_charges_in_HSE06": [2, 1, -1], "charge_transition_levels": [{"transition": "(+2/+1)", "above_valence_band_eV": {"HSE06": 0.31}, "below_conduction_band_in_HSE06_eV": 2.67}, {"transition": "(+1/-1)", "above_valence_band_eV": {"HSE06": 0.86, "PBE0": 1.24, "r2SCAN": 0.01}, "below_conduction_band_in_HSE06_eV": 2.12}], "levels_of_metastable_charges_between": [{"transition": "(+1/0)", "above_valence_band_eV": {"HSE06": 0.86, "PBE0": 1.23, "r2SCAN": -0.21}, "below_conduction_band_in_HSE06_eV": 2.12}, {"transition": "(0/-1)", "above_valence_band_eV": {"HSE06": 0.86, "PBE0": 1.25, "r2SCAN": 0.22, "r2SCAN_in_the_large_cell": 0.23}, "below_conduction_band_in_HSE06_eV": 2.12}], "parts_alone": {"Hf_In": {"stable_charges_in_HSE06": [1], "charge_transition_levels": []}, "v_Zn": {"stable_charges_in_HSE06": [1, -2], "charge_transition_levels": [{"transition": "(+1/-2)", "above_valence_band_eV": {"HSE06": 1.2, "r2SCAN": 0.21}, "below_conduction_band_in_HSE06_eV": 1.78}], "levels_of_metastable_charges_between": [{"transition": "(+1/0)", "above_valence_band_eV": {"HSE06": 1.27}, "below_conduction_band_in_HSE06_eV": 1.72}, {"transition": "(0/-1)", "above_valence_band_eV": {"HSE06": 1.22, "PBE0": 1.6}, "below_conduction_band_in_HSE06_eV": 1.76}, {"transition": "(-1/-2)", "above_valence_band_eV": {"HSE06": 1.11, "PBE0": 1.49, "r2SCAN": 0.51, "r2SCAN_in_the_large_cell": 0.51}, "below_conduction_band_in_HSE06_eV": 1.88}]}}, "states": [{"method": "HSE06", "charge": 2, "stable_for_fermi_levels_eV": [0.0, 0.31], "net_spin_μB": 1, "structure": "One O lies between the sites, with 1 O at 1.45 Å and 1 Hf at 2.10 Å. One Hf lies on a 6-fold site of In, with 7 O at 2.04 to 2.48 Å. A 5-fold site of Zn is empty, 1.72 Å from the O and 3.82 Å from the Hf. A 4-fold site of O is empty, 1.06 Å from the O and 2.40 Å from the Hf. The two empty sites are 1.98 Å apart. Those two atoms are 2.10 Å apart. Its largest moments, in μB, are 0.81 on O.", "energy_eV": {"HSE06": -6802.527}, "of_which_Kumagai_Oba_correction_eV": 0.336, "nearest_atoms": ["O 0.17 -0.06 0.21", "Hf 1.12 -0.66 -1.57", "O 0.84 -0.42 1.43", "O 2.79 -1.58 -2.30", "O 0.94 1.33 -2.18", "O -0.57 2.42 2.09", "O -0.70 -1.50 -2.25", "O -2.48 -0.70 1.89", "O 1.07 -2.51 -0.42", "O 2.72 0.34 -0.35", "In -2.40 -0.66 -1.34", "In -0.62 2.41 -1.29", "O -0.56 0.39 4.08", "O 0.97 -0.64 -4.04", "O -2.19 1.26 -2.30", "Ga 2.59 0.41 1.60", "Zn 0.98 -2.46 1.59"], "next_state_found": {"method": "HSE06", "higher_by_eV": {"HSE06": 0.48}, "net_spin_μB": 3, "structure": "One Hf lies 0.46 Å from a 6-fold site of In, with 7 O at 2.08 to 2.35 Å. A 5-fold site of Zn is empty, 3.23 Å from the Hf. Its largest moments, in μB, are 0.86 on O, 0.84 on O, 0.77 on O and 0.12 on O."}}, {"method": "HSE06", "charge": 1, "stable_for_fermi_levels_eV": [0.31, 0.86], "net_spin_μB": 0, "structure": "One O lies between the sites, with 1 O at 1.45 Å and 1 Hf at 2.09 Å. One Hf lies on a 6-fold site of In, with 7 O at 2.04 to 2.46 Å. A 5-fold site of Zn is empty, 1.74 Å from the O and 3.83 Å from the Hf. A 4-fold site of O is empty, 1.06 Å from the O and 2.41 Å from the Hf. The two empty sites are 1.98 Å apart. Those two atoms are 2.09 Å apart.", "energy_eV": {"HSE06": -6802.217}, "of_which_Kumagai_Oba_correction_eV": 0.046, "nearest_atoms": ["O 0.18 -0.05 0.20", "Hf 1.12 -0.67 -1.57", "O 0.85 -0.41 1.43", "O 2.79 -1.58 -2.30", "O 0.94 1.32 -2.18", "O -0.58 2.43 2.10", "O -0.71 -1.49 -2.24", "O -2.48 -0.70 1.97", "O 1.06 -2.51 -0.42", "In -2.40 -0.67 -1.24", "O 2.73 0.34 -0.35", "In -0.62 2.40 -1.28", "O -0.53 0.40 4.12", "O 0.96 -0.64 -4.03", "O -2.19 1.24 -2.29", "Ga 2.60 0.40 1.60", "Zn 0.96 -2.46 1.59"], "next_state_found": {"method": "HSE06", "higher_by_eV": {"HSE06": 0.3}, "net_spin_μB": 2, "structure": "One Hf lies 0.54 Å from a 6-fold site of In, with 7 O at 2.02 to 2.44 Å. A 5-fold site of Zn is empty, 3.09 Å from the Hf. Its largest moments, in μB, are 0.85 on O and 0.83 on O."}}, {"method": "HSE06", "charge": 0, "stable_for_fermi_levels_eV": null, "net_spin_μB": 1, "structure": "One Hf lies 0.53 Å from a 6-fold site of In, with 7 O at 2.01 to 2.44 Å. A 5-fold site of Zn is empty, 3.10 Å from the Hf. Its largest moments, in μB, are 0.86 on O.", "energy_eV": {"HSE06": -6801.357}, "of_which_Kumagai_Oba_correction_eV": 0}, {"method": "HSE06", "charge": -1, "stable_for_fermi_levels_eV": [0.86, 2.98], "net_spin_μB": 0, "structure": "One Hf lies 0.54 Å from a 6-fold site of In, with 7 O at 1.99 to 2.44 Å. A 5-fold site of Zn is empty, 3.10 Å from the Hf.", "energy_eV": {"HSE06": -6800.499}, "of_which_Kumagai_Oba_correction_eV": 0.177, "nearest_atoms": ["Hf -0.83 0.46 1.23", "O 0.90 -0.45 0.81", "O -0.75 2.50 0.77", "O 0.76 -2.52 -1.69", "O -1.05 0.53 -0.89", "O -2.63 -0.59 0.68", "O 2.68 0.62 -1.56", "O -0.87 -1.30 2.63", "O -2.38 1.36 2.62", "O 0.70 -0.48 -3.64", "O 0.77 1.43 2.79"], "next_state_found": {"method": "HSE06", "higher_by_eV": {"HSE06": 0.08}, "net_spin_μB": 0, "structure": "One Hf lies 0.48 Å from a 6-fold site of In, with 7 O at 1.97 to 2.34 Å. A 5-fold site of Zn is empty, 3.18 Å from the Hf."}}], "search": {"charges_tried": [-3, -2, -1, 0, 1, 2, 3], "r2SCAN_relaxations_in_the_small_cell": 340, "r2SCAN_relaxations_in_the_main_cell": 39, "HSE06_relaxations": 32}, "host_crystal": {"lattice": "relaxed in r²SCAN", "primitive_cell_Å": ["6.6339 0.0247 0.0277", "-1.6478 2.8541 0.0000", "1.6985 0.9806 8.6079"], "atoms_Å": ["Ga 1.6543 2.8578 0.0470", "In 1.6927 2.8800 5.5759", "Ga 0.0327 1.9216 2.4968", "O 1.6350 2.8467 2.2002", "O 0.0520 1.9327 0.3436", "O 6.6606 1.9428 4.4664", "O 5.0066 0.9878 6.7130", "Zn 1.6929 0.9774 8.5639", "In 5.0097 2.8923 5.5897", "Zn 3.3403 1.9285 2.5878", "O 5.0529 2.9173 2.3209", "O 3.2680 1.8868 0.2505", "O 3.3670 1.9440 4.5695", "O 1.6662 0.9620 6.5822"], "static_permittivity_in_r2SCAN_xx_yy_zz": [9.2, 9.1, 17.2], "supercells": {"small": {"atoms": 84, "nearest_image_Å": 9.9}, "main": {"atoms": 168, "nearest_image_Å": 13.2, "matrix": [[-2, -3, 1], [0, 3, -1], [-1, -3, -1]], "k_point": [0.147, 0.187, -0.292]}, "large": {"atoms": 336, "nearest_image_Å": 17.3}}}, "notes_on_the_results": {"notes_with_values_in_HSE06_unless_they_name_another_method": ["Hf_In–v_Zn(+2) has more of the host's atoms off their sites than at -1, so its further carriers may be held by the rearranged host as much as by the defect.", "Hf_In–v_Zn(+2) wasn't searched in full, and its shape wasn't carried to further charges.", "Hf_In–v_Zn(+1) has more of the host's atoms off their sites than at -1, so its further carriers may be held by the rearranged host as much as by the defect.", "Hf_In–v_Zn(+3) has a state in which atoms of the host have joined or left their sites to take the further holes, which isn't counted. It would lie under the less positive charges for a Fermi level below 0.44 eV.", "v_Zn(+1) has more of the host's atoms off their sites than at -2, so its further carriers may be held by the rearranged host as much as by the defect.", "v_Zn(+1) wasn't searched in full, and its shape wasn't carried to further charges or to pairs, so a pair's binding against it may be too weak.", "v_Zn(0) has more of the host's atoms off their sites than at -2, so its further carriers may be held by the rearranged host as much as by the defect.", "v_Zn(+2) has a state in which atoms of the host have joined or left their sites to take the further holes, which isn't counted. It would lie under the less positive charges for a Fermi level below 0.72 eV."]}, "run_times": ["search of many r²SCAN relaxations, four at a time, in the small cell, 12 runs (83 to 84 atoms): 552 to 2,416 s each on 16 vCPUs (AMD EPYC).", "r²SCAN relaxation, in the main cell, 40 runs: 86 to 683 s each on 8 vCPUs (AMD EPYC, Intel Xeon).", "HSE06 band edges, in the primitive cell (14 atoms): 20 s on 32 vCPUs (AMD EPYC).", "r²SCAN band edges, in the primitive cell, 2 runs (14 atoms): 8 to 75 s each on 32 vCPUs (AMD EPYC).", "HSE06 relaxation, in the main cell, 33 runs: 7 to 30 s each on one H100.", "r²SCAN relaxation, in the large cell: 64 s on 32 vCPUs (AMD EPYC).", "r²SCAN relaxation, in the large cell, 3 runs: 7 to 12 s each on one H100.", "PBE0 relaxation, in the main cell, 5 runs: 7 to 17 s each on one H100.", "PBE0 band edges, in the primitive cell (14 atoms): 19 s on 32 vCPUs (AMD EPYC)."]}